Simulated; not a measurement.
{"formula": "ScGaAl2O6", "space_group": "C2/c", "property": "Seebeck coefficient against doping and temperature", "of": {"carriers": "holes"}, "method": {"name": "Boltzmann equation at a constant relaxation time, on HSE06's bands with spin–orbit coupling, as our own script fitted them to its levels and r²SCAN's", "program": "The DFT code and BoltzTraP2 26.3.1", "known_error": "In our only tests with gaps over 1 eV in r²SCAN, on three oxides and TiCoSb, whose gaps reach 2.2 eV, it fell short of all 14 measured coefficients, typically by a third."}, "notes": ["BoltzTraP2 interpolated the bands from 297 k-points that symmetry leaves distinct, and misses further points near the edges by about 2 meV.", "Each mass is that of one parabolic band with as many holes and the same conductivity or Seebeck coefficient.", "The values without an axis are for grains of all orientations side by side. In so low a symmetry the axes are the conductivity's principal ones, which are found anew at each doping and temperature.", "While one sign of carrier conducts, the coefficient depends on how the relaxation time changes with energy, and not on its length. The second set of values has scattering in proportion to the density of states, which in doped crystals missed measurements by more, nearly always falling short, and sometimes had the wrong sign.", "Doping only moves the Fermi level in the static crystal's bands, which is crude at 10²¹ per cm³. Phonon drag and polarons are left out, and whether the crystal can be so doped or so heated isn't calculated.", "The remaining notes are on the crystal's structure and ground state.", "The gap in r²SCAN is typically 20 to 30% too narrow, by our tests."], "caution": "Some of these results are doubtful; see the notes after them.", "values": {"net_doping_per_cm3": [1e+18, 1e+19, 1e+20, 1e+21], "seebeck_coefficient_microvolt_per_K": {"300 K": [668, 470, 277, 120], "600 K": [763, 564, 367, 178], "900 K": [796, 598, 400, 202]}, "seebeck_coefficient_with_scattering_by_density_of_states_microvolt_per_K": {"300 K": [601, 404, 213, 65], "600 K": [702, 504, 308, 132], "900 K": [754, 556, 358, 169]}, "seebeck_coefficient_by_axis_microvolt_per_K": {"best conducting": {"300 K": [675, 477, 284, 129], "600 K": [772, 574, 377, 187], "900 K": [803, 604, 406, 207]}, "second": {"300 K": [646, 448, 253, 81], "600 K": [716, 518, 320, 126], "900 K": [752, 554, 356, 158]}, "third": {"300 K": [664, 466, 273, 109], "600 K": [749, 551, 354, 164], "900 K": [794, 596, 398, 204]}}, "conductivity_over_relaxation_time_1e18_per_ohm_m_s": {"300 K": [0.011, 0.11, 1.1, 11], "600 K": [0.01, 0.1, 1.0, 9.8], "900 K": [0.0089, 0.089, 0.89, 8.4]}, "conductivity_over_relaxation_time_by_axis_1e18_per_ohm_m_s": {"best conducting": {"300 K": [0.025, 0.25, 2.5, 25], "600 K": [0.025, 0.25, 2.5, 24], "900 K": [0.022, 0.22, 2.2, 21]}, "second": {"300 K": [0.0069, 0.069, 0.67, 5.2], "600 K": [0.0047, 0.047, 0.46, 3.7], "900 K": [0.0032, 0.032, 0.32, 2.7]}, "third": {"300 K": [0.0022, 0.022, 0.21, 2.0], "600 K": [0.0018, 0.018, 0.18, 1.6], "900 K": [0.0015, 0.015, 0.15, 1.4]}}, "fermi_level_below_the_valence_band_top_eV": {"300 K": [-0.13, -0.07, -0.01, 0.08], "600 K": [-0.33, -0.21, -0.09, 0.05], "900 K": [-0.55, -0.37, -0.19, 0.01]}, "conductivity_mass_in_electron_masses": {"300 K": [2.5, 2.5, 2.5, 2.6], "600 K": [2.7, 2.7, 2.7, 2.9], "900 K": [3.2, 3.2, 3.2, 3.4]}, "seebeck_mass_in_electron_masses": {"300 K": [3.9, 3.9, 3.9, 4.5], "600 K": [4.0, 4.0, 4.0, 3.9], "900 K": [3.5, 3.5, 3.5, 3.3]}, "highest_power_factor_over_relaxation_time_1e10_W_per_m_K2_s": {"300 K": 16, "600 K": 31, "900 K": 34}, "doping_at_that_power_factor_per_cm3": {"300 K": 1e+21, "600 K": 1e+21, "900 K": 1e+21}, "seebeck_coefficient_at_that_power_factor_microvolt_per_K": {"300 K": 120, "600 K": 178, "900 K": 202}, "gap_of_these_bands_eV": 5.64}, "structure": {"cell": {"a": 9.406, "b": 8.906, "c": 5.142, "beta": 99.63}, "sites": [["Sc", "4e", 0, 0.0984, 0.25], ["Ga", "4e", 0, 0.7178, 0.25], ["Al", "8f", 0.19, 0.4106, 0.2968], ["O", "8f", 0.1105, 0.2637, 0.0979], ["O", "8f", 0.1184, 0.0947, 0.6336], ["O", "8f", 0.1367, 0.4226, 0.6148]], "relaxed_in": "r²SCAN", "starting_structure": "a calculated one from the Alexandria database"}, "ground_state": {"method": "r²SCAN", "program": "dft", "energy_above_hull_meV_per_atom": 64, "magnetic_order": "none"}, "notes_on_the_results": {"notes": ["The bands are r²SCAN's, corrected by a fit to HSE06's own levels at 41 k-points. Near the edges the fit misses a point that is left out of it by about 3 meV, on average.", "The bands have a gap of 5.64 eV, against a gap of 4.55 eV in r²SCAN with spin–orbit coupling.", "Within 0.3 eV of their top, the valence bands have maxima at the zone-boundary point k = (1, 0, 0) (one valley). Here k is in the reciprocal axes of the conventional cell. Valleys with a barrier of under 15 meV between them count as one.", "The highest power factor is sought among the dopings of 10¹⁷ to 10²¹ per cm³ that give the coefficient the carriers' own sign, and leave the Fermi level within 0.5 eV of the gap. At 300, 600 and 900 K it is still rising at one of those limits."]}, "run_times": {"this_property": ["r²SCAN+SOC single point with band energies, 8 runs (20 atoms, 48 k-points): from 20 s (bands at 11 k-points) to 37 s (bands at 78 k-points) on 16 vCPUs (Intel Xeon), summing to 3.7 min.", "Gaussian-process model of a hybrid's correction to the bands, 3 runs: 2 s each on 4 vCPUs (AMD EPYC), summing to 6 s.", "HSE06+SOC single point with band energies, 2 runs (20 atoms, 24 k-points, light settings): 2.7 min (bands at 12 k-points) and 3.9 min (bands at 18 k-points) on 16 vCPUs (Intel Xeon).", "BoltzTraP2, band interpolation and Boltzmann transport (20 atoms, 11 bands, 297 irreducible k-points): 5 s on 4 vCPUs (AMD EPYC).", "BoltzTraP2, band interpolation and search for valleys (20 atoms, 11 bands, 297 irreducible k-points): 3 s on 4 vCPUs (AMD EPYC).", "Together these used 2.8 vCPU-hours."]}}